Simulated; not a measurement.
{"formula": "CaRh2TeO6", "space_group": "R3", "property": "electric field gradients and quadrupole couplings", "method": {"name": "r²SCAN", "program": "dft", "known_error": "In our tests on 74 crystals, 83 quadrupole couplings of various elements lay typically 10% from the measured ones, and within 25% four times in five, though small ones can be far off."}, "notes": ["The gradients are for atoms at rest. Vzz is the tensor's principal value of largest size. A coupling is the size of eQVzz/h, for the isotope's tabulated quadrupole moment Q (Stone, IAEA, INDC(NDS)-0833, 2021). A site's number counts its element's sites in the structure's order.", "Spin–orbit coupling is left out, which can move the gradients at and beside Te. In our tests it moved some heavy elements' by next to nothing, and Bi's in Bi₂Se₃ by over half."], "caution": "The crystal's structure or ground state is in some doubt; see the notes after the results.", "structure": {"cell": {"a": 5.561, "c": 13.295}, "sites": [["Ca", "3a", 0, 0, 0], ["Rh", "3a", 0, 0, 0.2272], ["Rh", "3a", 0, 0, 0.7326], ["Te", "3a", 0, 0, 0.5141], ["O", "9b", 0.0642, 0.3481, 0.8072], ["O", "9b", 0.0928, 0.7133, 0.2912]], "relaxed_in": "r²SCAN", "starting_structure": "a calculated one from the Alexandria database"}, "values": {"sites": {"Ca": {"Vzz_1e21_V_per_m2": 2.34, "asymmetry": 0.0, "isotope": "43Ca", "quadrupole_coupling_size_MHz": 2.31, "highest_NQR_line_MHz": 0.495}, "Rh1": {"Vzz_1e21_V_per_m2": -2.08, "asymmetry": 0.0}, "Rh2": {"Vzz_1e21_V_per_m2": 1.35, "asymmetry": 0.0}, "Te": {"Vzz_1e21_V_per_m2": -25.4, "asymmetry": 0.0}, "O1": {"Vzz_1e21_V_per_m2": -10.3, "asymmetry": 0.77, "Vzz_axis": "at 84° to its shortest bond (to Rh)", "isotope": "17O", "quadrupole_coupling_size_MHz": 6.39, "highest_NQR_line_MHz": 1.75}, "O2": {"Vzz_1e21_V_per_m2": -9.82, "asymmetry": 0.17, "Vzz_axis": "at right angles to c", "isotope": "17O", "quadrupole_coupling_size_MHz": 6.08, "highest_NQR_line_MHz": 1.81}}}, "ground_state": {"method": "r²SCAN", "program": "dft", "energy_above_hull_meV_per_atom": 103, "magnetic_order": "none"}, "notes_on_the_results": {"notes": ["By Löwdin's projections, O1's p orbital along the axis of Vzz holds 1.83 electrons, and the two across it 1.56 each on average; O2's p orbital along the axis of Vzz holds 1.81 electrons, and the two across it 1.58 each on average. These counts move charge from anions to cations, so they compare only between sites with like neighbours, and to about 0.03 electron. In our tests such counts followed large changes of a gradient, but not always those of about 10%.", "The remaining notes are on the crystal's structure and ground state.", "In our tests on compounds of Rh, Ir, Pd, Pt or Au with oxygen or a halogen, so narrow a gap in r²SCAN was typically 45 to 65% narrower than HSE06's, which may itself be too wide."]}, "run_times": {"this_property": ["r²SCAN single point with electric field gradients (10 atoms, 7×7×7 k-mesh): 18 s on 4 vCPUs (AMD EPYC).", "r²SCAN single point (10 atoms, 7×7×7 k-mesh): 27 s on 4 vCPUs (AMD EPYC).", "Together these used 3.0 vCPU-minutes."]}}